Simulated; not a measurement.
{"what": "Modifying a surface, as before an etch: added F, on bare NiSi(010), in the setting Pnma, whose b is the shortest axis", "coverage": "16 F atoms in the cell, which is 14.2 per nm², or 4 for each (1×1) cell of the unreconstructed face", "series": "The coverage changes, through 1, 4, 8, 12, 16, 24 and 32 in the cell.", "method": "Plane-wave PAW DFT in our DFT code, with a smooth cutoff centred on 570 eV, a shifted 3×3 mesh, a dipole correction, and Gaussian smearing of 0.2 eV, extrapolated to zero. Slabs and gases were relaxed in r²SCAN+rVV10. RPBE and rev-vdW-DF2 are single points on the r²SCAN+rVV10 structures and lattice, and of those only rev-vdW-DF2 has dispersion. The cell keeps the untreated lattice, so a modified layer can be strained. Energies have no zero-point, thermal or spin–orbit terms, and none is a barrier. Each slab's energy had a search for lower electronic states, spin-polarised ones included. Each gas is the lowest of a few shapes, in each functional's own lowest spin, which needn't be the measured ground state.", "starting_surface": "Ni₄₀Si₄₀, over 112.9 Å². The slab was cut from the bulk crystal, with 5 atomic layers. The lowest 2 are held at the bulk's places. This five-layer slab takes a (1×2) distortion of up to 0.5 Å, which is calculated and not a measured one, and an adsorbate can change it.", "search": "Basin hopping with short anneals, on the learned potentials PET-MAD-XS and PET-MAD-S (1.6), which have no spin, tried 14,098 structures, with the added atoms on the surface, in its bonds and beneath it. From the lowest, 200 more were tried on another learned potential. The lowest structures at a neighbouring coverage (after a further search) and with other added elements were also tried here, first on a learned potential. The surface's own atoms could move, but none was added or lost. A structure didn't count if a molecule had come off, if two like added atoms had bonded, if one lay among the held atoms, or if it stood over 6 Å above the starting top. DFT calculated 20 of them and relaxed 7, with PET-MAD-S choosing the optimiser's steps. DFT ranked them without spin, apart from the few that had a search for lower states, and then tried 19 of the others again with spin. The lowest in this cell needn't be the real surface's form, nor one that it can reach.", "known_errors": "This surface's values haven't been checked against measurements. On elemental metals, r²SCAN+rVV10 overbound 14 measured adatoms by a mean 12% of their bonds (0.41 eV), and RPBE erred by 5%. Against nine measured enthalpies of reactions among main-group gases, the bare electronic energies were off by a mean 2% (0.16 eV) in r²SCAN+rVV10, 8% in RPBE, 5% in rev-vdW-DF2 and 2% in HSE06. Against four of tungsten's fluorides, which also lack spin–orbit coupling, r²SCAN+rVV10 overbound by a mean 7% (0.9 eV). Removal energies haven't been checked against measurements, and aren't etch rates. They can jump by several eV between coverages, with how well the hole heals. Of about 1,600 whose remaining atoms another calculation also reached, a fifth were over 10% lower with the rest in its lowest known form. RPBE's removal energies can be far below the others'. In one test each on Si, TiN and HfO₂, relaxing the slabs in RPBE at its own volume raised them by 1, 5 and 19% (up to 0.65 eV), which closed under a fifth of that difference. A second search, twice as hard and from another seed, ended over 0.05 eV a cell above or below the first in 3 of 78 plain overlayers, and in 33 of 76 rebuilt layers. Those 33 differed by a median 3% of the mean reaction energy (0.04 eV), and four by over 10%. On the same structures and one k-point, VASP differed from our DFT code by a mean 0.7% in both 173 reaction energies (0.01 eV) and 100 removal energies (0.03 eV). Lower structures can still have been missed. A rebuilt layer's shift of levels depends on the structure that its search ended in, which all the methods share. In 76 such layers a second search moved it by a mean 22% (0.24 eV) in r²SCAN+rVV10, and by up to 2 eV, with a change of sign. It moved 78 plain overlayers' shifts by a mean 4%, and seven of those by 0.05 to 0.5 eV.", "lowest_structure_in_r²SCAN+rVV10": "Back bonds broken in the cell: 16. Added atoms that lie beneath a neighbour: 0. Atoms other than H, N, O, S and halogens that lie over 1.2 Å from the starting places that they best match: 2 Ni (up to 2.1 Å) and 4 Si (up to 3.2 Å; 2 lifted by over 1.5 Å, and at most 1.9). New bonds among the surface's own atoms: 2 Ni–Si and 4 Ni–Ni.", "reaction_energies_eV (negative is downhill)": [{"reaction": "1/2 F₂(g) → F(surface)", "mean_from_the_starting_surface": {"r²SCAN+rVV10": -4.25, "RPBE": -3.64, "rev-vdW-DF2": -3.95}, "methods_on_its_sign": "they agree", "mean_from_12_to_16_in_the_cell": {"r²SCAN+rVV10": -4.17, "RPBE": -3.54, "rev-vdW-DF2": -3.83}}, {"reaction": "F(g) → F(surface)", "mean_from_the_starting_surface": {"r²SCAN+rVV10": -5.11, "RPBE": -4.62, "rev-vdW-DF2": -5.12}, "methods_on_its_sign": "they agree"}, {"reaction": "HF(g) → F(surface) + 1/2 H₂(g)", "mean_from_the_starting_surface": {"r²SCAN+rVV10": -1.43, "RPBE": -0.95, "rev-vdW-DF2": -1.23}, "methods_on_its_sign": "they agree"}], "taking_off_an_atom": {"about": "The energy to take one atom of the surface into the gas, alone or with ligands from within 5 Å. PET-MAD-S ranked up to 12 unlike atoms that have enough within that reach, mostly with only their own and the nearest others, and DFT relaxed what the easiest of those left behind. That had no further search, so each value is an upper bound on its reaction's energy in this cell. A lone atom was taken from a modified site. Bonds and moves are net changes, since a like atom can drop into the hole. Only these products were tried.", "from_this_surface": [{"leaves_as": "Ni(g)", "its_unpaired_electrons_in_r²SCAN+rVV10": 2, "energy_eV": {"r²SCAN+rVV10": 4.88, "RPBE": 4.02, "rev-vdW-DF2": 4.86}, "methods_on_the_sign": "they agree", "bonds_cut": {"Ni–Si": 3, "Ni–F": 2, "Ni–Ni": 1}, "atoms_tried": 1, "largest_move_of_the_rest_Å": 0.38}, {"leaves_as": "NiF₂(g)", "its_unpaired_electrons_in_r²SCAN+rVV10": 2, "energy_eV": {"r²SCAN+rVV10": 5.76, "RPBE": 4.33, "rev-vdW-DF2": 5.57}, "methods_on_the_sign": "they agree", "bonds_cut": {"Ni–Si": 4, "Ni–Ni": 3, "Ni–F": 1, "Si–F": 2}, "net_bonds_gained_by_the_rest": {"Ni–Si": 2}, "its_ligands": "It had none of its 2 ligands, and took 2 from other atoms.", "atoms_tried": 4, "largest_move_of_the_rest_Å": 2.09}, {"leaves_as": "SiF₄(g)", "its_unpaired_electrons_in_r²SCAN+rVV10": 0, "energy_eV": {"r²SCAN+rVV10": 1.17, "RPBE": -0.07, "rev-vdW-DF2": 0.86}, "methods_on_the_sign": "they disagree, though the two with dispersion agree", "bonds_cut": {"Si–F": 1, "Ni–Si": 1}, "its_ligands": "It had 3 of its 4 ligands, and took 1 from other atoms.", "atoms_tried": 4, "largest_move_of_the_rest_Å": 0.34}], "from_the_starting_surface": [{"leaves_as": "Ni(g)", "its_unpaired_electrons_in_r²SCAN+rVV10": 2, "energy_eV": {"r²SCAN+rVV10": 5.79, "RPBE": 5.2, "rev-vdW-DF2": 5.89}, "methods_on_the_sign": "they agree", "bonds_cut": {"Ni–Si": 4}, "atoms_tried": 3, "largest_move_of_the_rest_Å": 0.39, "with_the_rest_in_its_lowest_known_form": {"about": "Another calculation reached a lower structure of the remaining atoms, by taking NiO off the surface with added O (1 in the cell). Getting there from this one may take several hops, which weren't calculated.", "energy_eV": {"r²SCAN+rVV10": 5.63, "RPBE": 5.11, "rev-vdW-DF2": 5.75}}}]}, "the_modified_layer": {"about": "All in r²SCAN+rVV10, as means over each group. For the surface's own atoms, two numbers are the values before and after the modification. Bonds are judged by distance. A back bond joins two of the starting surface's atoms, other than H and terminal groups, and counts as broken once it's 25% longer or another atom has gone into it. ICOHP (more negative for a stronger covalent bond, and not a bond energy) and the bond order ICOBI come from our DFT code's own, still provisional projection, and compare only between bonds of the same elements. Bader's charges are left out where their basins are in doubt. Löwdin's depend on the projection, and show only trends.", "added_atoms": [{"atoms": "12 F, bonded to 1 Si", "height_over_those_Å": 0.86, "Bader_charge_e": -0.86, "Löwdin_charge_e": -0.46, "F–Si": {"length_Å": 1.592, "range_Å": [1.57, 1.62], "ICOHP_eV": -8.39, "ICOBI": 0.65}}, {"atoms": "4 F, bonded to 1 Ni and 1 Si", "height_over_those_Å": 1.11, "Bader_charge_e": -0.84, "Löwdin_charge_e": -0.47, "F–Ni": {"length_Å": 2.082, "range_Å": [2.02, 2.15], "ICOHP_eV": -1.04, "ICOBI": 0.1}, "F–Si": {"length_Å": 1.634, "ICOHP_eV": -7.71, "ICOBI": 0.57}}], "lowest_and_highest_added_atom_over_the_starting_top_Å": [1.15, 2.9], "mean_distance_to_the_nearest_like_added_atom_Å": {"F": 2.57}, "the_surface's_atoms": [{"atoms": "2 Ni, bonded to 2 F of the added atoms", "rise_Å": 0.21, "Bader_charge_e": [-0.53, -0.08], "change_of_Löwdin_charge_e": 0.11, "back_bonds_an_atom": {"before": 4.0, "kept": 3.0, "broken": 1.0, "new": {"Ni": 1.0}}, "kept_back_bonds": {"to": "Si", "length_Å": [2.219, 2.325], "ICOHP_eV": [-2.35, -2.16], "ICOBI": [0.39, 0.397]}}, {"atoms": "4 Si, bonded to 1 F of the added atoms", "rise_Å": -0.08, "Bader_charge_e": [0.29, 1.23], "change_of_Löwdin_charge_e": 0.61, "back_bonds_an_atom": {"before": 5.0, "kept": 4.5, "broken": 0.5, "new": {"Si": 0.5}}, "kept_back_bonds": {"to": "Ni, Si", "length_Å": [2.366, 2.322], "ICOHP_eV": [-2.22, -2.42], "ICOBI": [0.362, 0.354]}}, {"atoms": "2 Si, bonded to 3 F of the added atoms", "rise_Å": 1.11, "Bader_charge_e": [0.28, 2.53], "change_of_Löwdin_charge_e": 1.66, "back_bonds_an_atom": {"before": 5.0, "kept": 2.0, "broken": 3.0}, "kept_back_bonds": {"to": "Ni", "length_Å": [2.281, 2.367], "ICOHP_eV": [-2.39, -2.44], "ICOBI": [0.432, 0.371]}}, {"atoms": "2 lifted Si, bonded to 3 F of the added atoms", "rise_Å": 1.92, "Bader_charge_e": [0.3, 2.65], "change_of_Löwdin_charge_e": 1.74, "back_bonds_an_atom": {"before": 5.0, "kept": 1.0, "broken": 4.0}, "kept_back_bonds": {"to": "Ni", "length_Å": [2.616, 2.218], "ICOHP_eV": [-1.19, -3.44], "ICOBI": [0.239, 0.507]}}], "broken_back_bonds_in_the_cell": 16}, "levels_eV": {"work_function_before_and_after": {"r²SCAN+rVV10": [4.78, 6.31], "RPBE": [4.55, 6.05], "rev-vdW-DF2": [4.87, 6.39]}, "its_change": {"r²SCAN+rVV10": 1.52, "RPBE": 1.5, "rev-vdW-DF2": 1.52}}, "other_structures": {"others_that_r²SCAN+rVV10_relaxed_to_within_0.01_to_0.2_eV_a_cell": 3}, "structure": {"about": "Relaxed in r²SCAN+rVV10, in Cartesian Å, and without its 32 deepest atoms.", "cell": [[10.179, 0.0, 0.0], [0.0, 11.095, 0.0], [0.0, 0.0, 26.0]], "added": ["F 0.38 9.70 11.52", "F 5.47 9.70 11.52", "F 4.40 7.47 10.96", "F 9.49 7.47 10.96", "F 8.14 9.60 10.87", "F 3.05 9.60 10.87", "F 0.85 4.22 10.63", "F 5.94 4.21 10.63", "F 2.08 2.03 10.51", "F 7.17 2.02 10.50", "F 8.36 4.21 10.14", "F 3.27 4.22 10.14", "F 4.60 1.17 9.85", "F 9.69 1.17 9.85", "F 7.00 6.89 9.76", "F 1.91 6.89 9.76"], "others": ["Si 4.49 8.99 10.50", "Si 9.58 8.98 10.50", "Si 1.91 3.38 9.73", "Si 7.00 3.38 9.73", "Ni 4.79 4.26 8.82", "Ni 9.88 4.27 8.82", "Ni 2.50 9.96 8.56", "Ni 7.59 9.95 8.56", "Si 6.61 7.85 8.54", "Si 1.53 7.85 8.54", "Si 4.22 0.38 8.51", "Si 9.31 0.38 8.51", "Ni 5.02 9.33 8.38", "Ni 10.11 9.33 8.38", "Ni 1.57 3.35 7.58", "Ni 6.66 3.35 7.58", "Si 8.79 3.37 7.14", "Si 3.70 3.37 7.14", "Si 6.12 10.76 7.08", "Si 1.03 10.76 7.08", "Si 5.76 5.23 7.06", "Si 0.68 5.23 7.06", "Si 8.46 8.66 7.02", "Si 3.37 8.66 7.02", "Ni 2.67 1.14 7.02", "Ni 7.76 1.14 7.02", "Ni 0.03 7.28 6.88", "Ni 5.12 7.28 6.88", "Ni 5.14 1.69 6.81", "Ni 0.05 1.69 6.80", "Ni 7.60 6.57 6.78", "Ni 2.51 6.57 6.78", "Ni 5.03 9.43 5.46", "Ni 10.12 9.43 5.46", "Ni 2.47 4.47 5.39", "Ni 7.56 4.47 5.39", "Ni 7.57 10.05 5.33", "Ni 2.48 10.05 5.33", "Si 1.69 2.31 5.32", "Si 6.78 2.31 5.32", "Ni 5.06 3.80 5.32", "Ni 10.15 3.80 5.32", "Si 4.13 0.46 5.28", "Si 9.22 0.46 5.28", "Si 4.16 5.95 5.28", "Si 9.25 5.95 5.28", "Si 6.68 7.92 5.26", "Si 1.59 7.92 5.26"]}, "second_search": {"method": "A random sample of series was searched again, twice as hard and from another seed, with the same DFT. The rest of this record is the first search's.", "lowest_structure_in_r²SCAN+rVV10": "Back bonds broken in the cell: 16. Added atoms that lie beneath a neighbour: 0. Atoms other than H, N, O, S and halogens that lie over 1.2 Å from the starting places that they best match: 2 Ni (up to 2.1 Å) and 4 Si (up to 3.2 Å; 2 lifted by over 1.5 Å, and at most 1.9). New bonds among the surface's own atoms: 2 Ni–Si and 4 Ni–Ni. These changes count from a shifted, turned or mirrored copy of the starting surface, which is nearer to this structure.", "mean_energy_of 1/2 F₂(g) → F(surface), eV": {"r²SCAN+rVV10": -4.25, "RPBE": -3.64, "rev-vdW-DF2": -3.95}, "change_of_the_work_function_eV": {"r²SCAN+rVV10": 1.52, "RPBE": 1.5, "rev-vdW-DF2": 1.51}}, "run_times": ["r²SCAN+rVV10 relaxation of the starting surface in our DFT code, with other functionals' single points (80 atoms): 3,146 s on 16 vCPUs (Intel Xeon).", "r²SCAN+rVV10 relaxations of a gas in our DFT code, with other functionals' single points, 7 runs (1 to 5 atoms): 29 to 2,319 s each on 8 vCPUs (AMD EPYC, Intel Xeon).", "r²SCAN+rVV10 relaxations with the treatment undone, in our DFT code (80 atoms): 581 s on 32 vCPUs (Intel Xeon).", "r²SCAN+rVV10 relaxations of the surfaces that products leave behind, in our DFT code, with other functionals' single points, 2 runs (79 to 95 atoms): 815 to 7,279 s each on 32 vCPUs (Intel Xeon).", "basin hopping on the learned potentials PET-MAD-XS and PET-MAD-S (1.6), 5 runs (96 atoms): 2,288 to 5,918 s each on 16 vCPUs (AMD EPYC, Intel Xeon).", "random changes to structures, with no calculation, 2 runs: 7 s each on 4 vCPUs (AMD EPYC, Intel Xeon).", "relaxations with a learned potential, and not DFT, 4 runs (96 atoms): 2 to 47 s each on one shared H100.", "r²SCAN+rVV10 relaxations of a coverage's candidates in our DFT code, with other functionals' single points, 3 runs (96 atoms): 3,364 to 6,336 s each on 32 vCPUs (Intel Xeon)."]}